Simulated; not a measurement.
{"formula": "Hg3Te2Br2", "space_group": "I2_13", "property": "surface energy and band edges", "of": {"face": "(2 1 1)", "terminations": ["TeBr, with TeBr at 0.19 Å and Hg at 0.42 Å beneath it as cut", "HgTe, with Br at 0.18 Å beneath it as cut"]}, "method": {"name": "r²SCAN+rVV10 on a slab", "program": "dft"}, "notes": ["The slab's two sides differ, so its energy and stress are their means, and any pair of numbers is in the order of the terminations.", "The slab is bare and stoichiometric. A learned potential (PET-OMat) chose its cut.", "The values leave out spin–orbit coupling.", "The remaining notes are on the crystal's structure and ground state.", "The gap in r²SCAN+rVV10 is typically 20 to 30% too narrow, by our tests."], "caution": "Some of these results are doubtful; see the notes after them.", "values": {"mean_surface_energy_J_per_m2": null, "ionisation_energy_eV": null, "electron_affinity_eV": null}, "structure": {"cell": {"a": 9.574}, "sites": [["Hg", "12b", 0.3084, 0, 0.25], ["Te", "8a", 0.2794, 0.2794, 0.2794], ["Br", "8a", 0.0199, 0.0199, 0.0199]], "relaxed_in": "r²SCAN+rVV10", "starting_structure": "a measured one from the Crystallography Open Database", "slab": {"atoms": 70, "thickness_A": 19.5, "surface_cell": {"a": 8.29, "b": 13.54, "gamma": 90.0}}}, "ground_state": {"method": "r²SCAN+rVV10", "program": "dft", "energy_above_hull_meV_per_atom": 0, "magnetic_order": "none"}, "notes_on_the_results": {"notes": ["As cut, the slab has an electric field inside, from a polar cut or from charge that passes between its sides, and it wasn't relaxed. Another termination of this face needn't have one. Such a field tilts a slab's levels, and makes its energy depend on its thickness. So its figures are unreliable, and none is given as a value.", "The cut breaks 2.7 Hg–Br (3.07 Å) and 2.7 Hg–Te (2.70 Å) bonds per nm², besides 6.2 Hg–Br (3.54 Å) contacts, for the two new faces together."], "on_the_method": {"known_error": "None applies, since it gives no value."}}, "run_times": {"this_property": ["The learned potential PET-OMat, first guess at the structure, which DFT may not use (14 atoms): 8 s on 4 vCPUs (Intel Xeon).", "The learned potential PET-OMat, screening and relaxations of candidate slabs, 4 runs (at most 128 atoms): from 71 s (1 face) to 6.7 min (9 faces) on 16 vCPUs, summing to 12 min.", "r²SCAN+rVV10 relaxation in a fixed cell, 6 runs (cell with vacuum): from 49 s (42 atoms, 4 k-points, 9 steps) to 6.9 min (70 atoms, 6 k-points, 21 steps) on 16 vCPUs, summing to 20 min.", "r²SCAN+rVV10 single point, 20 runs: from 19 s (14 atoms, 42 k-points) to 5.6 min (84 atoms, 6 k-points, cell with vacuum) on 16 vCPUs, summing to 38 min.", "r²SCAN+rVV10 single point (14 atoms, 36 k-points): 35 s on 4 vCPUs (Intel Xeon).", "r²SCAN+rVV10 single point (168 atoms, 12 k-points, cell with vacuum): 13 min on 32 vCPUs (Intel Xeon).", "r²SCAN+rVV10 single point, 4 runs: from 24 s (14 atoms, 48 k-points) to 4.8 min (56 atoms, 6 k-points, cell with vacuum) on 4 vCPUs, summing to 6.5 min.", "r²SCAN+rVV10 single point with band energies, 3 runs (cell with vacuum): from 2.9 min (70 atoms, 9 k-points, bands at 12 k-points) to 4.0 min (84 atoms, 6 k-points, bands at 14 k-points) on 16 vCPUs (AMD EPYC), summing to 10 min.", "r²SCAN+rVV10 single point with band energies (14 atoms, 3×3×3 k-mesh, bands at 1 k-point): 21 s on 4 vCPUs (Intel Xeon).", "HSE06 single point with band energies (14 atoms, 3×3×3 k-mesh, bands at 2 k-points): 77 s on 16 vCPUs (Intel Xeon).", "HSE06 single point (42 atoms, 4 k-points, cell with vacuum): 1.9 min on 16 vCPUs (AMD EPYC).", "r²SCAN+rVV10 relaxation in a fixed cell (56 atoms, 4 k-points, cell with vacuum, 11 steps): 3.6 min on 16 vCPUs (Intel Xeon).", "Together these used 30 vCPU-hours.", "These runs were for 6 cuts of its faces together."]}}